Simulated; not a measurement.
{"formula": "Ti2CS", "space_group": "P6_3/mmc", "property": "relaxed structure and ground state", "method": {"name": "r²SCAN0", "program": "dft", "in_general": "The crystal is relaxed with density functional theory in a plane-wave PAW code, using r²SCAN0, a hybrid of r²SCAN with a quarter of exact exchange, with spin. DFT starts from a learned potential's guess (PET-MAD or PET-OMat) where that lies near the starting structure, and from the starting structure too where the guess goes far. A few collinear magnetic orders are tried wherever a moment survives, and the relaxation keeps the starting symmetry unless such an order lowers it. All this is at 0 K, for perfectly ordered crystals, without zero-point energy, spin–orbit coupling, a Hubbard U or long-range dispersion forces. Here r²SCAN relaxes each crystal first and searches its magnetic orders. r²SCAN0 then relaxes it again on a coarser k-mesh, and its energy is corrected to the usual mesh by the change that r²SCAN shows between the two. In HSE06, where we tested it, that leaves an error of about 2 meV per atom in an insulator, and up to 20 in a metal. Where both functionals give a crystal no moments and a gap of over 0.15 eV, and r²SCAN shows that the coarser mesh displaces its structure, that is corrected in the same way."}, "notes": ["r²SCAN0 began from r²SCAN's result, and ran on a coarser k-mesh. Its energy is corrected to the usual mesh by the change that r²SCAN shows between the two, which in a metal leaves it uncertain by 5 to 20 meV per atom."], "values": {"volume_Å3_per_atom": 12.2, "density_g_per_cm3": 4.76, "formation_energy_eV_per_atom": -1.437, "band_gap_eV": 0.0, "magnetic_order": "none"}, "structure": {"cell": {"a": 3.179, "c": 11.154}, "sites": [["Ti", "4f", "1/3", "2/3", 0.5987], ["C", "2a", 0, 0, 0], ["S", "2c", "1/3", "2/3", 0.25]], "relaxed_in": "r²SCAN0", "starting_structure": "a measured one from the Crystallography Open Database", "before_relaxation": {"space_group": "P6_3/mmc", "cell": {"a": 3.21, "c": 11.2}, "sites": [["Ti", "4f", "1/3", "2/3", 0.599], ["C", "2a", 0, 0, 0], ["S", "2c", "1/3", "2/3", 0.25]]}}, "measured": ["Measured at an unlisted temperature: a = 3.210 Å and c = 11.200 Å (Wyckoff, Crystal Structures, volume 1, 1963; COD 9008971). The relaxed volume is 2.3% smaller. In the measured cell, the relaxed fractional coordinates put every atom within 0.01 Å of its measured place."], "notes_on_the_results": {"notes": ["Relaxed Ti₂CS: space group P6_3/mmc, 8 atoms in the primitive cell, 12.20 Å³ per atom, 4.76 g/cm³", "Neighbours: Ti has 3 C at 2.14 Å, 3 S at 2.49 Å and 10 Ti (3 at 2.87, 6 at 3.18 and 1 at 3.37 Å) [TiC₃S₃ octahedron, angles 79 to 96°]. C has 6 Ti at 2.14 Å. S has 6 Ti at 2.49 Å.", "Formation energy: −1.437 eV per atom, from ω-Ti (space group P6/mmm, ferrimagnetic in the lowest state that our search found in r²SCAN0, unlike the real metal; r²SCAN0 puts this form 99 meV per atom lower than hcp Ti), graphite (space group P6_3/mmc) and orthorhombic S₈ (space group Fddd).", "Magnetism: no moments. No lower state with moments came from a search in r²SCAN, or from a start with high spins in r²SCAN0.", "r²SCAN had relaxed the crystal to 12.46 Å³ per atom.", "Band gap (r²SCAN0): none, so it is a metal."]}, "run_times": {"this_calculation": ["r²SCAN single point, 7 runs (8 atoms): from 6 s (192 k-points) to 18 s (484 k-points, spin-polarised, light settings) on 4 vCPUs (Intel Xeon), summing to 87 s.", "r²SCAN relaxation (8 atoms, 576 k-points, 6 steps): 28 s on 4 vCPUs (Intel Xeon).", "r²SCAN0 single point, 4 runs (8 atoms, 192 k-points): from 27 s to 61 s (spin-polarised) on 16 vCPUs, summing to 2.9 min.", "PBEsol+U single point (8 atoms, 50 k-points, spin-polarised): 11 s on 4 vCPUs (Intel Xeon).", "r²SCAN0 relaxation (8 atoms, 192 k-points, 5 steps): 2.1 min on 16 vCPUs (AMD EPYC).", "Together these used 88 vCPU-minutes."]}}